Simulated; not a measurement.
{"formula": "Li4Cr3Ti5O16", "space_group": "Cm", "property": "relaxed structure and formation energy", "method": {"name": "r²SCAN+U (U = 1 eV on Cr and 1.4 eV on Ti)", "program": "dft", "known_error": "On oxides and halides with a U in our tests, it missed measured formation enthalpies by 0.03 eV per atom and volumes by 1% on average. Its competing phases and elements may have used any of our builds. Put on one zero, their energies agreed within 0.13 meV per atom in nine of ten, but about one magnetic run in fifty ended in another state."}, "notes": ["A learned potential took the relaxation's first steps, and DFT finished it. No distortion of lower symmetry was looked for, except any that an order of spins or orbitals brings, so the crystal may be unstable against one.", "The hull is built from a list of measured and predicted phases of these elements, in the same method. Most of those were relaxed by a learned potential and then loosely by DFT, which in a few left the potential's cell as it was.", "The energies of the metals with a U, and of O₂, F₂ and Cl₂, each have a shift that is fitted to measured formation enthalpies.", "A label such as Li1 counts that element's sites, in the structure's order.", "The formation energy is relative to bcc Li, Cr's fitted energy, Ti's fitted energy and O₂'s fitted energy.", "In our tests on oxides, the gap in r²SCAN with a U missed measured ones by 0.5 eV on average, and was about as often too wide as too narrow.", "r²SCAN+U can choose the wrong magnetic order, or give one to a crystal that really has none."], "values": {"formation_energy_eV_per_atom": -2.854, "energy_above_hull_meV_per_atom": 14, "band_gap_eV": 0.6, "gap_is_direct": false, "least_direct_gap_eV": 0.64, "density_g_per_cm3": 4.03, "volume_Å3_per_atom": 9.99, "magnetic_order": "ferrimagnetic", "kind_of_order_is_decided_in_this_method": true, "net_moment_μB_per_formula_unit": 1.0, "dimensions_of_bonding": 3, "is_polar": true, "nearest_neighbours_Å": {"Li–O": 1.75, "Ti–O": 1.92, "Cr–O": 1.93}, "neighbours": {"Li1 and Li2": "4 O at 1.75 to 1.97 Å [LiO₄ tetrahedron, uneven bonds, angles 96 to 120°]", "Li3 and Li4": "4 O at 1.93 to 1.97 Å [LiO₄ tetrahedron, angles 104 to 114°]", "Cr1 and Cr2": "6 O at 1.93 to 2.04 Å [CrO₆ octahedron, angles 80 to 98°]", "Ti1, Ti2 and Ti4": "6 O at 1.92 to 2.09 Å [TiO₆ octahedron, angles 76 to 98°]", "Ti3": "6 O (1 at 1.92, 3 at 1.93 and 2 at 2.06 Å) [TiO₆ octahedron, angles 82 to 99°]", "O1, O3, O10 and O11": "1 Li at 1.76 to 1.97 Å, 1 Cr at 1.93 to 2.00 Å and 2 Ti at 1.93 to 2.09 Å", "O2, O5 and O6": "1 Ti at 1.92 to 2.02 Å, 1 Li at 1.92 to 1.97 Å and 2 Cr at 1.96 to 2.04 Å", "O4": "1 Li at 1.95 Å and 3 Ti (2 at 1.98 and 1 at 2.06 Å)", "O7": "3 Ti (1 at 1.94 and 2 at 2.09 Å) and 1 Li at 1.97 Å", "O8": "1 Li at 1.75 Å, 1 Ti at 1.92 Å and 2 Cr at 1.95 Å", "O9 and O12": "2 Ti at 1.94 to 2.06 Å, 1 Li at 1.94 to 1.96 Å and 1 Cr at 2.04 Å"}, "shortest_distances_of_other_pairs_Å": {"Li–Cr": 2.67, "Li–Ti": 2.76, "Ti–Ti": 2.77, "Cr–Cr": 2.84, "Cr–Ti": 2.85, "Li–Li": 3.49}, "lowest_mixture_of_other_formulas": [{"formula": "LiCrTiO4", "space_group": "Imma", "share_of_atoms": 0.5, "formation_energy_eV_per_atom": -2.797, "structure_is_from": "the Materials Project"}, {"formula": "Li2CrTi3O8", "space_group": "P4_32_12", "share_of_atoms": 0.5, "formation_energy_eV_per_atom": -2.938, "structure_is_from": "the Materials Project"}], "energy_above_that_mixture_meV_per_atom": 14}, "structure": {"cell": {"a": 10.144, "b": 5.839, "c": 9.449, "beta": 90.35}, "sites": [["Li", "2a", 0, 0, 0], ["Li", "2a", -0.0011, 0, 0.4991], ["Li", "2a", 0.3331, 0, 0.4006], ["Li", "2a", 0.666, 0, 0.9052], ["Cr", "2a", 0.1671, 0, 0.7181], ["Cr", "4b", 0.0833, 0.2569, 0.2187], ["Ti", "2a", 0.3284, 0, 0.0007], ["Ti", "2a", 0.6624, 0, 0.498], ["Ti", "2a", 0.8267, 0, 0.2257], ["Ti", "4b", 0.4124, 0.2374, 0.7225], ["O", "2a", -0.0009, 0, 0.8136], ["O", "2a", 0.1648, 0, 0.1014], ["O", "2a", 0.3281, 0, 0.6055], ["O", "2a", 0.4793, 0, 0.855], ["O", "2a", 0.5201, 0, 0.3471], ["O", "2a", 0.6696, 0, 0.1098], ["O", "2a", 0.8293, 0, 0.6003], ["O", "2a", 0.9977, 0, 0.3137], ["O", "4b", 0.0798, 0.2521, 0.6015], ["O", "4b", 0.2404, 0.2802, 0.3459], ["O", "4b", 0.2588, 0.2197, 0.846], ["O", "4b", 0.4128, 0.2508, 0.1031]], "relaxed_in": "r²SCAN+U (U = 1 eV on Cr and 1.4 eV on Ti)", "before_relaxation": {"source": "a calculated one from the Materials Project", "space_group": "Cm", "cell": {"a": 10.262, "b": 5.927, "c": 9.56, "beta": 90.1}, "sites": [["Li", "2a", 0, 0, 0], ["Li", "2a", 0.0003, 0, 0.4966], ["Li", "2a", 0.335, 0, 0.398], ["Li", "2a", 0.6657, 0, 0.9018], ["Cr", "2a", 0.1702, 0, 0.7148], ["Cr", "4b", 0.0845, 0.2552, 0.2154], ["Ti", "2a", 0.3317, 0, 0.0009], ["Ti", "2a", 0.6587, 0, 0.4953], ["Ti", "2a", 0.8254, 0, 0.2269], ["Ti", "4b", 0.4103, 0.2456, 0.7221], ["O", "2a", 0.0005, 0, 0.8123], ["O", "2a", 0.1676, 0, 0.0978], ["O", "2a", 0.3366, 0, 0.6065], ["O", "2a", 0.4798, 0, 0.8446], ["O", "2a", 0.5218, 0, 0.3451], ["O", "2a", 0.6718, 0, 0.1074], ["O", "2a", 0.8319, 0, 0.6008], ["O", "2a", 0.9975, 0, 0.3103], ["O", "4b", 0.0807, 0.2522, 0.5989], ["O", "4b", 0.2428, 0.2803, 0.3447], ["O", "4b", 0.2612, 0.222, 0.8428], ["O", "4b", 0.4139, 0.2489, 0.0993]]}}, "notes_on_the_results": {"notes": ["Through its 4 O, each Li shares edges with 0 to 2 Cr and 0 to 2 Ti, and corners with 1 to 5 Cr and 4 to 8 Ti. Through its 6 O, Cr1 shares edges with 1 Li and 5 Ti, and corners with 4 Li and 2 Ti. Through its 6 O, Cr2 shares edges with 1 Li, 2 Cr and 3 Ti, and corners with 4 Li and 2 Ti. Through its 6 O, each Ti shares edges with 0 to 1 Li, 1 to 4 Cr and 1 to 3 Ti, and corners with 4 to 6 Li, 0 to 4 Cr and 2 to 4 Ti (Ti–O–Ti 128 to 129°).", "No other structure of this formula was found to lie lower.", "Occupations of the d shells' natural orbitals, out of 1 for each spin, with U = 1 eV on Cr and 1.4 eV on Ti: Cr1, majority 0.98 × 2, 0.97, 0.32, 0.30 and minority 0.25, 0.23, 0.11, 0.10, 0.09; Cr2, majority 0.98 × 2, 0.97, 0.31, 0.30 and minority 0.25, 0.24, 0.10, 0.09 × 2; Ti1, majority 0.30, 0.29, 0.18, 0.16, 0.15 and minority 0.29, 0.28, 0.16, 0.15, 0.14; Ti2, majority 0.30, 0.29, 0.17, 0.16, 0.15 and minority 0.29, 0.28, 0.16, 0.15, 0.14. Other sites are left out.", "Both edges of the gap belong to the majority spin. Its gap is called direct or indirect in the zone of the magnetic cell, which is twice as large as the crystal's primitive cell and folds its bands."]}, "run_times": {"relaxation_and_ground_state": ["The learned potential PET-OMat, first guess at the structure, which DFT may not use (28 atoms): 13 s on 4 vCPUs (AMD EPYC).", "r²SCAN+U single point, 20 runs (spin-polarised): from 12 s (28 atoms, 50 k-points, light settings) to 2.1 min (56 atoms, 64 k-points) on 16 vCPUs, summing to 16 min.", "r²SCAN+U single point (28 atoms, 50 k-points, light settings): 50 s on 4 vCPUs (Intel Xeon).", "r²SCAN+U search for the lowest filling of the orbitals (28 atoms, 16 k-points, spin-polarised, light settings): 12 min on 4 vCPUs (Intel Xeon).", "r²SCAN+U relaxation, 4 runs (spin-polarised): from 54 s (28 atoms, 60 k-points, 6 steps) to 9.0 min (56 atoms, 45 k-points, 11 steps) on 16 vCPUs (Intel Xeon), summing to 17 min.", "r²SCAN+U single point, 3 runs (56 atoms, spin-polarised, light settings): from 2.6 min (32 k-points) to 3.2 min (36 k-points) on 16 vCPUs (Intel Xeon), summing to 8.6 min.", "r²SCAN+U single point with band energies, 2 runs (56 atoms, 64 k-points, spin-polarised): 7.2 min (bands at 155 k-points) and 7.4 min (bands at 90 k-points) on 16 vCPUs (Intel Xeon).", "Together these used 16 vCPU-hours."]}}